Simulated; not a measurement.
{"formula": "Mg0.378Zn0.622Se", "space_group": "F-43m", "property": "random alloy", "of": {"alloy": "Mg1-xZnxSe", "x": 0.622}, "method": {"name": "r²SCAN+rVV10 on a special quasirandom cell of 90 atoms, at 0 K and without the entropy of mixing; the gap is HSE06's without spin–orbit coupling, self-consistent on one k-point, plus what a dense mesh adds in the end members, and with degenerate band edges averaged", "program": "The DFT code, and icet 4.0 for the arrangement", "known_error": "In our tests on 14 alloys of tetrahedral semiconductors, the gap (with spin–orbit coupling, where that was calculated) was on average 0.2 eV narrower than the measured one (mostly at low temperature); outside the nitrides the bowing was on average 0.1 eV off, and usually too small; and six alloys' interaction parameters lay on average 0.03 eV from those fitted to phase diagrams, usually above."}, "notes": ["The gap with spin–orbit coupling is HSE06's, less the 0.12 eV that the coupling takes from the end members' gaps in r²SCAN+rVV10, in proportion.", "The distances are means over each shared site's 4 nearest atoms.", "The formation energy is relative to hcp Mg, hcp Zn and trigonal Se."], "structure": {"cell": {"a": 5.748}, "sites": [[{"Mg": 0.378, "Zn": 0.622}, "4a", 0, 0, 0], ["Se", "4c", 0.25, 0.25, 0.25]], "relaxed_in": "r²SCAN+rVV10", "starting_structure": "one between the relaxed MgSe and ZnSe, both begun in the structure of MgSe, which is a calculated one from the Open Quantum Materials Database"}, "values": {"band_gap_eV": 2.85, "band_gap_with_spin_orbit_eV": 2.73, "gap_type": "direct", "valence_top_at": "Γ", "conduction_bottom_at": "Γ", "bowing_at_this_x_eV": 0.35, "end_members_gaps_in_this_structure_eV": {"MgSe": 3.67, "ZnSe": 2.48}, "mixing_energy_meV_per_atom": 13.1, "interaction_parameter_eV_per_shared_site": 0.112, "formation_energy_eV_per_atom": -1.05, "density_g_per_cm3": 4.5, "volume_Å3_per_atom": 23.74, "volume_above_vegards_law_percent": 0.0, "mean_nearest_neighbour_distances_Å": {"Mg–Se": 2.55, "Zn–Se": 2.46}}, "ground_state": {"method": "r²SCAN+rVV10", "program": "dft", "energy_above_hull_meV_per_atom": 22}, "notes_on_the_results": {"notes": ["Among measured and predicted phases the hull is of ZnSe (F-43m) and MgSe (Fm-3m), and lies 9 meV per atom below the end members in this structure, from which the mixing energy is taken.", "The structure is the supercell's average, in MgSe's symmetry, and the atoms lie up to 0.15 Å from its sites. A learned potential took the relaxation's first steps, and DFT finished it."]}, "run_times": {"this_property": ["r²SCAN+rVV10 single point, 2 runs (2 atoms): 4 s (6×6×6 k-mesh, spin-polarised) and 6 s (9×9×9 k-mesh) on 4 vCPUs (Intel Xeon).", "r²SCAN+rVV10 relaxation (2 atoms, 6×6×6 k-mesh, 4 steps): 7 s on 4 vCPUs (Intel Xeon).", "r²SCAN+rVV10 single point with band energies, 2 runs (2 atoms, 6×6×6 k-mesh): 3 s (bands at 2 k-points) and 4 s (bands at 45 k-points) on 4 vCPUs (AMD EPYC).", "The learned potential PET-MAD, first guess at the structure, which DFT may not use (2 atoms): 11 s on 4 vCPUs (AMD EPYC).", "r²SCAN+rVV10 single point, 4 runs (2 atoms): from 5 s (6×6×6 k-mesh, spin-polarised) to 10 s (360 k-points) on 4 vCPUs (AMD EPYC), summing to 28 s.", "r²SCAN+rVV10 relaxation (2 atoms, 6×6×6 k-mesh, 4 steps): 7 s on 4 vCPUs (AMD EPYC).", "r²SCAN+rVV10 relaxation (90 atoms, 2×2×2 k-mesh, 3 steps): 2.2 min on 16 vCPUs (Intel Xeon).", "r²SCAN+rVV10 single point with band energies, 4 runs (2 atoms): from 5 s (6×6×6 k-mesh, bands at 68 k-points) to 6 s (45 k-points, bands at 3 k-points) on 4 vCPUs (AMD EPYC), summing to 22 s.", "r²SCAN+rVV10 single point with band energies (90 atoms, 1 k-point, bands at 1 k-point): 23 s on 16 vCPUs (AMD EPYC).", "The learned potential PET-MAD, relaxations of the shaken end members, with the choice of their supercell (90 atoms): 66 s on 4 vCPUs (AMD EPYC).", "HSE06 single point with band energies, 4 runs (2 atoms, bands at 3 k-points): from 7 s (5×5×5 k-mesh) to 9 s (45 k-points) on 16 vCPUs (AMD EPYC), summing to 31 s.", "icet and the learned potential PET-MAD, search for a special quasirandom structure, and its relaxation to start DFT from (90 atoms): 56 s on 4 vCPUs (AMD EPYC).", "r²SCAN+rVV10+SOC single point with band energies, 2 runs (2 atoms, 45 k-points, bands at 3 k-points): 8 to 9 s each on 4 vCPUs (AMD EPYC).", "HSE06 single point with unfolded bands (90 atoms, 1 k-point, bands at 1 k-point): 16 min on 32 vCPUs (AMD EPYC).", "Together these used 9.6 vCPU-hours.", "Its runs, timed or not, include those on its pure end members."]}}